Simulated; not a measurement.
{"formula": "Cd2Ge2AsP3", "space_group": "C2", "property": "lattice thermal conductivity", "of": {"temperature_K": 600}, "method": {"name": "the phonons' Boltzmann equation with three-phonon, four-phonon and isotope scattering, and wave-like tunnelling between branches, on forces from r²SCAN", "program": "The DFT code, phono3py 4.13 and FourPhonon 1.3, with our own scripts for the force constants", "known_error": "In our test of r²SCAN near 300 K on 44 crystals that are bonded in three dimensions, it lay typically 13% above single crystals' measured values and 50% above polycrystals', and one in ten was off by a factor of 2."}, "notes": ["As and P are ordered here on sites with like surroundings, over which a real sample may mix them at random. The conductivity is the ordered model's. Scattering by disorder is left out, so the disordered alloy's may be several times lower, above all where it mixes unlike masses.", "The conductivity is a mean over directions, for the perfect lattice as it is at 0 K, whether or not that survives to this temperature.", "The force constants were fitted to the forces in 178 randomly displaced supercells, with Born charges found by perturbation theory with r²SCAN.", "The strongest bonds set the cubic forces' share, which says little of a loosely held atom.", "The carriers' medians are weighted by the heat that each mode carries, and that of the free path needn't be the product of the other two. These medians follow whichever modes still carry the heat, so more scattering can raise them.", "Branches are counted from the lowest at each wavevector.", "The phonons' mesh has 1,430 wavevectors, and a listed mode's share of the heat is that of all its equivalent wavevectors together. The modes nearest Γ also stand for the longer waves that the mesh misses, so their shares, and those of the lowest frequencies, depend on the mesh. The four-phonon rates are sampled at random, so the lifetime and share of a mode that is scattered mostly that way can be far off.", "Tunnelling between branches is in the conductivity, and is left out of the shares of the heat and of the medians.", "The grains' walls are taken to scatter every phonon. The values by axis within one grain have the bulk crystal's tunnelling.", "Wavevectors q are in the reciprocal axes of the conventional cell."], "values": {"conductivity_W_per_m_K": 4.7, "conductivity_by_axis_W_per_m_K": {"a": 4.7, "b": 4.3, "c": 4.9}, "isotopically_pure_conductivity_W_per_m_K": 4.7, "conductivity_in_100_nm_grains_W_per_m_K": 2.2, "conductivity_by_axis_within_one_100_nm_grain_W_per_m_K": {"a": 2.1, "b": 2.2, "c": 2.3}, "frequency_below_which_heat_is_carried_in_100_nm_grains_cm-1": {"50%": 48, "90%": 129}, "percent_of_heat_by_the_lowest_three_branches_in_100_nm_grains": 66, "lattice_thermal_diffusivity_mm2_per_s": 2.7, "isochoric_heat_capacity_MJ_per_m3_K": 1.75, "heat_carriers": {"median_free_path_nm": 140, "median_speed_km_per_s": 2.6, "median_lifetime_ps": 47, "percent_of_heat_capacity_that_carries_half_the_heat": 0.31}, "frequency_below_which_heat_is_carried_cm-1": {"50%": 33, "90%": 82}, "percent_of_heat_by_frequency_cm-1": {"0 to 20": 19, "20 to 40": 45, "40 to 60": 18, "60 to 80": 7, "80 to 100": 2, "100 to 120": 2, "120 to 140": 3, "over 140": 3}, "percent_of_heat_by_branch": {"1": 32, "2": 27, "3": 24, "4": 2, "5": 4, "6": 2, "7 to 24": 9}, "modes_that_carry_the_most_heat": [{"branch": 3, "at": "q = (0, 0, 1/11)", "equivalent_wavevectors": 2, "frequency_cm-1": 29, "speed_km_per_s": 4.9, "lifetime_ps": 110, "percent_of_heat": 3.4}, {"branch": 3, "at": "q = (1/5, 0, 0)", "equivalent_wavevectors": 2, "frequency_cm-1": 27, "speed_km_per_s": 4.2, "lifetime_ps": 130, "percent_of_heat": 3.2}, {"branch": 3, "at": "q = (0, 1/13, 0)", "equivalent_wavevectors": 2, "frequency_cm-1": 21, "speed_km_per_s": 4.7, "lifetime_ps": 140, "percent_of_heat": 2.9}, {"branch": 1, "at": "q = (0, 0, 1/11)", "equivalent_wavevectors": 2, "frequency_cm-1": 14, "speed_km_per_s": 3.0, "lifetime_ps": 230, "percent_of_heat": 2.7}, {"branch": 3, "at": "q = (1/5, 0, −1/11)", "equivalent_wavevectors": 2, "frequency_cm-1": 31, "speed_km_per_s": 4.8, "lifetime_ps": 81, "percent_of_heat": 2.5}, {"branch": 1, "at": "q = (0, 1/13, 1/11)", "equivalent_wavevectors": 4, "frequency_cm-1": 18, "speed_km_per_s": 2.4, "lifetime_ps": 170, "percent_of_heat": 2.2}, {"branch": 3, "at": "q = (1/5, 1/13, 0)", "equivalent_wavevectors": 4, "frequency_cm-1": 37, "speed_km_per_s": 4.6, "lifetime_ps": 47, "percent_of_heat": 2.1}, {"branch": 3, "at": "q = (0, 1/13, 1/11)", "equivalent_wavevectors": 4, "frequency_cm-1": 38, "speed_km_per_s": 5.0, "lifetime_ps": 40, "percent_of_heat": 2.1}], "heat_capacity_weighted_anharmonic_linewidth_percent_of_frequency": 2.0, "cubic_forces_at_classical_thermal_displacements_percent_of_harmonic": 25, "four_phonon_percent_of_heat_carrying_phonons_scattering": 20, "tunnelling_percent_of_conductivity": 2}, "structure": {"cell": {"a": 12.357, "b": 5.797, "c": 5.834, "beta": 117.71}, "sites": [["Cd", "4c", 0.1293, 0, 0.8706], ["Ge", "4c", 0.1266, 0.4874, 0.3812], ["As", "2a", 0, 0.7151, 0], ["P", "2b", 0, 0.2738, 0.5], ["P", "4c", 0.2495, 0.2395, 0.2846]], "relaxed_in": "r²SCAN", "starting_structure": "a calculated one from the Open Quantum Materials Database"}, "ground_state": {"method": "r²SCAN", "program": "dft", "energy_above_hull_meV_per_atom": 3, "magnetic_order": "none"}, "notes_on_the_results": {"notes": ["The conductivity would be 26% higher without four-phonon scattering, and 1% lower in the relaxation-time approximation.", "Our own correction for the longest sound waves, which phono3py's mesh samples poorly, gives 17% of the conductivity.", "Tunnelling isn't calculated again for the mean values without four-phonon scattering, with one isotope of each element and in grains, but is held at 0.09 W/(m K).", "By the fitted force constants, the lowest optical mode at Γ is 59 cm⁻¹, with 72% of its kinetic energy on Cd and 10% on P; and the lowest mode of the waves that double the cell, at the zone-boundary point q = (1, 0, 0), is 48 cm⁻¹, with 75% of its kinetic energy on Cd and 19% on As.", "A separate calculation of its harmonic spectrum, by frozen waves, found no imaginary mode at its own wavevectors.", "The remaining notes are on the crystal's structure and ground state.", "At its size, the gap in r²SCAN is typically 20 to 40% too narrow, by our tests, and can be under half the real one."]}, "run_times": {"this_property": ["Drawing of randomly displaced supercells: 1 s on 4 vCPUs (AMD EPYC).", "r²SCAN single point, 100 runs: from 8 s (40 atoms, 9 k-points) to 21 s (40 atoms, 16 k-points) on 16 vCPUs (AMD EPYC), summing to 21 min.", "r²SCAN single point, 82 runs: from 10 s (24 atoms, 9 k-points) to 30 s (32 atoms, 9 k-points) on 4 vCPUs (AMD EPYC), summing to 31 min.", "r²SCAN DFPT permittivity and Born charges with their ground state (8 atoms, 128 k-points, further k-points of its own for the field's response): 10 min on 4 vCPUs (AMD EPYC).", "phono3py and FourPhonon, phonon Boltzmann transport with three-phonon scattering and randomly sampled four-phonon processes, after a fit of force constants to given forces (8 atoms, 1,430 three-phonon q-points): 6.0 min on 16 vCPUs (AMD EPYC).", "Together these used 9.9 vCPU-hours."]}}